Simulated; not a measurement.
{"formula": "Ni7Si2Sb", "space_group": "I4/mmm", "property": "relaxed structure and formation energy", "method": {"name": "r²SCAN", "program": "dft", "known_error": "On alloys and other crystals with few anions or none in our tests, it missed measured formation enthalpies by 0.05 eV per atom and volumes by 1.5% on average. Its competing phases and elements may have used any of our builds. Put on one zero, their energies agreed within 0.13 meV per atom in nine of ten, but about one magnetic run in fifty ended in another state."}, "notes": ["A learned potential took the relaxation's first steps, and DFT finished it. No distortion of lower symmetry was looked for, except any that an order of spins or orbitals brings, so the crystal may be unstable against one.", "The values with spin–orbit coupling rest on a further run, with no atom moved. All the others leave it out.", "The hull is built from a list of measured and predicted phases of these elements, in the same method. Most of those were relaxed by a learned potential and then loosely by DFT, which in a few left the potential's cell as it was.", "In our tests the cohesive energies of 22 transition metals missed by 0.4 eV per atom on average, and a compound carries its elements' errors in proportion.", "The states at the Fermi level are averaged over about 0.1 eV.", "A label such as Ni1 counts that element's sites, in the structure's order.", "The formation energy is relative to ferromagnetic fcc Ni, diamond Si and rhombohedral Sb.", "Our list of phases has no other structure of this formula, so none was compared."], "values": {"formation_energy_eV_per_atom": -0.298, "energy_above_hull_meV_per_atom": 102, "cohesive_energy_eV_per_atom": 4.74, "band_gap_eV": 0.0, "states_at_fermi_level_per_eV_per_atom": 0.48, "unenhanced_sommerfeld_coefficient_mJ_per_K2_per_mol_of_atoms": 1.14, "density_g_per_cm3": 7.96, "volume_Å3_per_atom": 12.28, "magnetic_order": "none", "formation_energy_with_spin_orbit_eV_per_atom": -0.296, "band_gap_with_spin_orbit_eV": 0.0, "states_at_fermi_level_with_spin_orbit_per_eV_per_atom": 0.48, "dimensions_of_bonding": 3, "is_polar": false, "nearest_neighbours_Å": {"Ni–Si": 2.26, "Ni–Ni": 2.61, "Ni–Sb": 2.61}, "neighbours": {"Ni1": "8 Ni at 2.61 Å and 4 Sb at 2.61 Å [cuboctahedron]", "Ni2": "4 Si at 2.29 Å and 6 Ni (4 at 2.61 and 2 at 2.65 Å)", "Ni3": "2 Si at 2.26 Å (110° apart), 7 Ni (6 at 2.61 and 1 at 2.65 Å) and 2 Sb at 2.61 Å", "Si": "8 Ni (4 at 2.26 and 4 at 2.29 Å) [cube]", "Sb": "12 Ni at 2.61 Å [cuboctahedron]"}, "shortest_distances_of_other_pairs_Å": {"Si–Si": 3.7, "Sb–Sb": 3.7}, "lowest_mixture_of_other_formulas": [{"formula": "Ni3Si", "space_group": "Pm-3m", "share_of_atoms": 0.8, "formation_energy_eV_per_atom": -0.437, "structure_is_from": "the Materials Project"}, {"formula": "NiSb", "space_group": "P6_3/mmc", "share_of_atoms": 0.2, "formation_energy_eV_per_atom": -0.255, "structure_is_from": "the Materials Project"}], "energy_above_that_mixture_meV_per_atom": 102}, "structure": {"cell": {"a": 3.697, "c": 17.974}, "sites": [["Ni", "2a", 0, 0, 0], ["Ni", "4d", 0, 0.5, 0.25], ["Ni", "8g", 0, 0.5, 0.1026], ["Si", "4e", 0, 0, 0.1749], ["Sb", "2b", 0, 0, 0.5]], "relaxed_in": "r²SCAN", "before_relaxation": {"source": "a calculated one from the Alexandria database", "space_group": "I4/mmm", "cell": {"a": 3.732, "c": 18.203}, "sites": [["Ni", "2a", 0, 0, 0], ["Ni", "4d", 0, 0.5, 0.25], ["Ni", "8g", 0, 0.5, 0.1029], ["Si", "4e", 0, 0, 0.1748], ["Sb", "2b", 0, 0, 0.5]]}}, "notes_on_the_results": {"notes": ["No lower state came from starting with parallel or opposed spins."]}, "run_times": {"relaxation_and_ground_state": ["The learned potential PET-OMat, first guess at the structure, which DFT may not use (10 atoms): 14 s on 4 vCPUs (AMD EPYC).", "r²SCAN single point, 10 runs: from 8 s (10 atoms, 256 k-points, light settings) to 25 s (20 atoms, 128 k-points, spin-polarised, light settings) on 4 vCPUs (Intel Xeon), summing to 2.3 min.", "r²SCAN single point (20 atoms, 128 k-points, spin-polarised, light settings): 25 s on 16 vCPUs (AMD EPYC).", "r²SCAN relaxation (10 atoms, 288 k-points, 7 steps): 30 s on 4 vCPUs (Intel Xeon).", "r²SCAN relaxation (10 atoms, 800 k-points, 4 steps): 10 s on 16 vCPUs (AMD EPYC).", "r²SCAN single point with band energies (10 atoms, 512 k-points, bands at 184 k-points): 42 s on 16 vCPUs (Intel Xeon).", "r²SCAN single point with density of states (10 atoms, 144 k-points, 1,152-point k-mesh for the density of states): 14 s on 4 vCPUs (Intel Xeon).", "r²SCAN+SOC single point with density of states (10 atoms, 144 k-points, 1,152-point k-mesh for the density of states): 18 s on 16 vCPUs (AMD EPYC).", "Together these used 38 vCPU-minutes."]}}